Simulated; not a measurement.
{"formula": "Rb4Th2(P2Se6)3", "space_group": "P-1", "property": "orbital make-up of the electronic states", "method": {"name": "r²SCAN+rVV10, with Löwdin's projections of the states", "program": "our DFT code", "known_error": "In our tests on 61 crystals, our DFT code and VASP agreed within 0.05 eV on a centre and 1 point on a share nine times in ten, but another choice of orbitals often changes a share by 10 to 60% of itself, and typically moves a centre by 0.1 eV, or by 0.3 for an early metal's d and 0.7 for a metal's p."}, "notes": ["Our DFT code projects the states on free atoms' orbitals, made orthogonal by Löwdin's method, and our own script averages over energy, so counts and shares are approximate.", "A shell's centre is the mean energy of the middle 80% of its filled states, over all its element's atoms, and its marks are the means around their 10% and 90% points. Its count includes its share of the bonds, so a formally empty shell has one too.", "Energies are from the valence-band top, and states are counted down to −12 eV, or −17 for Rb 4p, Th 6d, P 3p and Se 4p. A shell may have gaps between its marks, so its centre is a mean and needn't be a level. Weight in a distant band can pull a mark far out, and the centre too.", "The shares of the highest filled and the lowest empty state are means over any states that are degenerate with them. Those within 0.3 eV can differ, since a flatter band nearby can outweigh that state.", "In reality the 5f states of Th are much changed by spin–orbit coupling and by correlation, which are left out, so their figures are only a rough guide.", "The rest of the states lies in shells that aren't named, such as most elements' outer s, or in no orbital, as between the atoms. Most metals' empty p shells aren't projected on, so their neighbours' counts and shares take in part of that weight.", "The d shell of Th is wide enough to take in part of the neighbours' states, so its weight in the filled states can be too high.", "The f shell of Th is empty in the free atom, so its count is mixed in from other states, and its weight in the filled states depends much on the projection.", "r²SCAN puts the empty f levels of Th too low, so their share of the lowest empty states can be too high.", "These states are calculated without spin–orbit coupling, which would split Rb 4p, Se 4p, Th 5f and Th 6d.", "The remaining notes are on the crystal's structure and ground state.", "A measured crystal that otherwise matches it is reported with a distortion to a lower symmetry, which the calculated one lacks.", "The gap in r²SCAN+rVV10 is typically 20 to 30% too narrow, by our tests."], "structure": {"cell": {"a": 10.3, "b": 10.546, "c": 16.693, "alpha": 90.4, "beta": 107.74, "gamma": 91.85}, "sites": [["Rb", "2i", 0.0239, 0.2521, 0.0321], ["Rb", "2i", 0.2585, 0.3186, 0.3705], ["Rb", "2i", 0.296, 0.8296, 0.6522], ["Rb", "2i", 0.4541, 0.7394, 0.9597], ["Th", "2i", 0.1948, 0.7755, 0.2784], ["Th", "2i", 0.2266, 0.2813, 0.6705], ["P", "2i", 0.0444, 0.9579, 0.7739], ["P", "2i", 0.0704, 0.5764, 0.4906], ["P", "2i", 0.2154, 0.085, 0.8512], ["P", "2i", 0.2739, 0.5695, 0.1218], ["P", "2i", 0.4599, 0.4948, 0.2152], ["P", "2i", 0.4911, 0.9285, 0.4466], ["Se", "2i", 0.0053, 0.9419, 0.351], ["Se", "2i", 0.0126, 0.2454, 0.4858], ["Se", "2i", 0.0313, 0.5647, 0.3518], ["Se", "2i", 0.0996, 0.7644, 0.7789], ["Se", "2i", 0.1105, 0.2711, 0.8271], ["Se", "2i", 0.1139, 0.0019, 0.1673], ["Se", "2i", 0.1237, 0.5171, 0.1871], ["Se", "2i", 0.2448, 0.4886, 0.0001], ["Se", "2i", 0.2734, 0.0296, 0.9793], ["Se", "2i", 0.2725, 0.5155, 0.5657], ["Se", "2i", 0.2945, 0.1129, 0.5379], ["Se", "2i", 0.2959, 0.7768, 0.1279], ["Se", "2i", 0.3574, 0.4507, 0.8195], ["Se", "2i", 0.3692, 0.7668, 0.4687], ["Se", "2i", 0.3741, 0.0831, 0.7886], ["Se", "2i", 0.3789, 0.0112, 0.3269], ["Se", "2i", 0.4181, 0.2947, 0.2186], ["Se", "2i", 0.468, 0.6175, 0.3277]], "relaxed_in": "r²SCAN+rVV10", "starting_structure": "a measured one from the Crystallography Open Database"}, "values": {"filled_shells": {"Rb 4p": {"electrons_per_atom": 6.0, "centre_eV": -10.28, "lower_mark_eV": -10.4, "upper_mark_eV": -10.1}, "Th 6d": {"electrons_per_atom": 2.3, "centre_eV": null, "lower_mark_eV": null, "upper_mark_eV": -1.0}, "Th 5f": {"electrons_per_atom": 0.6, "centre_eV": -1.39, "lower_mark_eV": -3.5, "upper_mark_eV": -0.4}, "P 3p": {"electrons_per_atom": 3.0, "centre_eV": null, "lower_mark_eV": null, "upper_mark_eV": -2.5}, "Se 4p": {"electrons_per_atom": 4.5, "centre_eV": -2.12, "lower_mark_eV": -5.6, "upper_mark_eV": -0.5}}, "shares_within_0.3_eV_of_the_valence_band_top_percent": {"Se 4p": 92, "Th 5f": 2, "P 3p": 2, "Th 6d": 1, "the rest": 3}, "shares_within_0.3_eV_of_the_conduction_band_bottom_percent": {"Se 4p": 32, "Th 5f": 22, "P 3p": 12, "Th 6d": 11, "the rest": 23}, "shares_of_the_highest_filled_state_percent": {"Se 4p": 92, "Th 5f": 2, "Th 6d": 2, "P 3p": 1, "the rest": 3}, "shares_of_the_lowest_empty_state_percent": {"Se 4p": 31, "Th 5f": 21, "Th 6d": 13, "P 3p": 10, "the rest": 25}}, "ground_state": {"method": "r²SCAN+rVV10", "program": "our DFT code", "energy_above_hull_meV_per_atom": 0, "magnetic_order": "none"}, "notes_on_the_results": {"notes": ["Part of Th 6d lies far down, among the s bands, which pull its lower mark down to −11.7 eV, and can pull its centre too, which comes out at −3.36 eV, so neither is given as a value.", "Part of P 3p lies far down, among the s bands, which pull its lower mark down to −12.9 eV, and can pull its centre too, which comes out at −6.29 eV, so neither is given as a value.", "The highest energy at which Rb 4p holds most of the states is −10.03 eV, with no empty range between that and the next filled states.", "The remaining notes are on the crystal's structure and ground state.", "The crystal's relaxation began in space group P1 with 60 atoms in the primitive cell, and ended within 0.03 Å of the higher symmetry of space group P-1."]}, "run_times": {"this_property": ["Our DFT code, r²SCAN+rVV10 single point with density of states (60 atoms, 3×3×3 k-mesh, 144-point k-mesh for the density of states): 23 min on 16 vCPUs (AMD EPYC)."]}}